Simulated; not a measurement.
{"series": "Permittivity and gap: rutile TiO₂ with n times 1 Ba for Ti and 2 F for O, in the lowest arrangement found, stress-free", "what_changes": "the share", "about": "These values are gathered from the members' own records, and the series may have further members that aren't given here. A pair of members is compared in the methods that have both. The methods disagree on it if two put it in opposite orders, each by more than any stated margin, and it's otherwise too close to tell if one is within that margin. Signs are counted likewise. A percentage is null where the mean size is within the margin. Agreement between methods doesn't show that they're right.", "quantities": [{"quantity": "1000 over the mean static permittivity", "methods_and_checks": [{"for": ["n = 0"], "about": "DFT in VASP at 0 K, in small ordered cells, from structures that the learned potential PET-MAD proposed. Each functional has its own relaxations. A ferroelectric cell's permittivity is that of one frozen domain. So a dopant or strain that makes it more polar can lower it here, and yet raise it at room temperature, by bringing the Curie point nearer. No such permittivity has a check against measurements. Of the checks against measurements that bear on such cells, r²SCAN+rVV10 passed 1 and missed 2, as the members' records say. Undoped rutile TiO₂ is much too soft here. Its permittivity in r²SCAN+rVV10 is about 270 along a and 440 along c, against a measured 90 and 167 at room temperature, and 115 and 251 at 4 K (Samara and Peercy). So it probably turns polar too readily with strain or dopants. In PBEsol even the stress-free crystal distorts, by its vibration at (½, ½, ¼), which the real one doesn't."}, {"for": ["n = 1 in 16 formula units, Ti₁₅BaO₃₀F₂", "n = 1 in 8 formula units, Ti₇BaO₁₄F₂"], "about": "DFT in VASP at 0 K, in small ordered cells, from structures that the learned potential PET-MAD proposed. Each functional has its own relaxations. A ferroelectric cell's permittivity is that of one frozen domain. So a dopant or strain that makes it more polar can lower it here, and yet raise it at room temperature, by bringing the Curie point nearer. No such permittivity has a check against measurements. Of the checks against measurements that bear on such cells, r²SCAN+rVV10 passed 1 and missed 3, as the members' records say. It missed the check of changes with doping and alloying. A doped cell is one arrangement in one shape of cell, either of which can decide the sign of a change. Undoped rutile TiO₂ is much too soft here. Its permittivity in r²SCAN+rVV10 is about 270 along a and 440 along c, against a measured 90 and 167 at room temperature, and 115 and 251 at 4 K (Samara and Peercy). So it probably turns polar too readily with strain or dopants. In PBEsol even the stress-free crystal distorts, by its vibration at (½, ½, ¼), which the real one doesn't."}], "members": [{"member": "n = 0", "note": "Its own record lists a doubt.", "r²SCAN+rVV10": 3.1, "PBEsol": 2.1, "LDA": 4.1}, {"member": "n = 1 in 16 formula units, Ti₁₅BaO₃₀F₂", "note": "By formal charges, its ions' shifts give a polarisation in µC/cm² of 14.2 in r²SCAN+rVV10, 15.8 in PBEsol and 12.5 in the LDA. Its own record lists a doubt.", "r²SCAN+rVV10": 8.8, "PBEsol": 8.9, "LDA": 6.8}, {"member": "n = 1 in 8 formula units, Ti₇BaO₁₄F₂", "note": "By formal charges, its ions' shifts give a polarisation in µC/cm² of 7.9 in r²SCAN+rVV10, 7.2 in PBEsol and 7.4 in the LDA. Its own record lists a doubt.", "r²SCAN+rVV10": 32.5, "PBEsol": 30.3, "LDA": 35.3}], "agreement": {"margin": 0.5, "all methods": {"on_each_member's_sign": {"agree": 3, "disagree": 0}, "on_each_pair's_order": {"agree": 3, "disagree": 0}}, "PBEsol against r²SCAN+rVV10": {"on_each_member's_sign": {"agree": 3, "disagree": 0}, "on_each_pair's_order": {"agree": 3, "disagree": 0}, "mean_difference": -1.03, "mean_absolute_difference_as_percent_of_the_mean_size": 7.4, "mean_absolute_difference_in_changes_between_members_as_percent_of_their_mean_size": 7.8}, "LDA against r²SCAN+rVV10": {"on_each_member's_sign": {"agree": 3, "disagree": 0}, "on_each_pair's_order": {"agree": 3, "disagree": 0}, "mean_difference": 0.6, "mean_absolute_difference_as_percent_of_the_mean_size": 13.1, "mean_absolute_difference_in_changes_between_members_as_percent_of_their_mean_size": 16.3}}}, {"quantity": "the permittivity between fields of ±1 MV/cm along the most polarisable axis", "methods_and_checks": [{"for": ["n = 0"], "about": "DFT in VASP at 0 K, in small ordered cells, from structures that the learned potential PET-MAD proposed. Each functional has its own relaxations. Of the checks against measurements that bear on such cells, r²SCAN+rVV10 passed none and missed 1, as the members' records say."}, {"for": ["n = 1 in 16 formula units, Ti₁₅BaO₃₀F₂", "n = 1 in 8 formula units, Ti₇BaO₁₄F₂"], "about": "DFT in VASP at 0 K, in small ordered cells, from structures that the learned potential PET-MAD proposed. Each functional has its own relaxations. Of the checks against measurements that bear on such cells, r²SCAN+rVV10 passed none and missed 1, as the members' records say. A doped cell is one arrangement in one shape of cell, either of which can decide the sign of a change."}], "members": [{"member": "n = 0", "note": "Its own record lists a doubt.", "r²SCAN+rVV10": 304.0, "PBEsol": 415.0, "LDA": 272.0}, {"member": "n = 1 in 16 formula units, Ti₁₅BaO₃₀F₂", "note": "Its own record lists a doubt.", "r²SCAN+rVV10": 179.0, "PBEsol": 181.0, "LDA": 288.0}, {"member": "n = 1 in 8 formula units, Ti₇BaO₁₄F₂", "note": "Its own record lists a doubt.", "r²SCAN+rVV10": 31.9, "PBEsol": 33.9, "LDA": 29.1}], "agreement": {"margin": 8.2, "all methods": {"on_each_member's_sign": {"agree": 3, "disagree": 0}, "on_each_pair's_order": {"agree": 2, "disagree": 1}}, "PBEsol against r²SCAN+rVV10": {"on_each_member's_sign": {"agree": 3, "disagree": 0}, "on_each_pair's_order": {"agree": 3, "disagree": 0}, "mean_difference": 38.3, "mean_absolute_difference_as_percent_of_the_mean_size": 22.3, "mean_absolute_difference_in_changes_between_members_as_percent_of_their_mean_size": 40.1}, "LDA against r²SCAN+rVV10": {"on_each_member's_sign": {"agree": 3, "disagree": 0}, "on_each_pair's_order": {"agree": 2, "disagree": 1}, "mean_difference": 24.7, "mean_absolute_difference_as_percent_of_the_mean_size": 27.9, "mean_absolute_difference_in_changes_between_members_as_percent_of_their_mean_size": 51.8}}}, {"quantity": "the gap, in eV", "methods_and_checks": [{"for": ["n = 0"], "about": "DFT in VASP at 0 K, in small ordered cells, from structures that the learned potential PET-MAD proposed. Each functional has its own relaxations, but for the hybrids and any G₀W₀, which are on the r²SCAN+rVV10 structures. Of the checks against measurements that bear on such cells, HSE06 passed 1 and missed none, as the members' records say."}, {"for": ["n = 1 in 16 formula units, Ti₁₅BaO₃₀F₂", "n = 1 in 8 formula units, Ti₇BaO₁₄F₂"], "about": "DFT in VASP at 0 K, in small ordered cells, from structures that the learned potential PET-MAD proposed. Each functional has its own relaxations, but for the hybrids and any G₀W₀, which are on the r²SCAN+rVV10 structures. Of the checks against measurements that bear on such cells, HSE06 passed 1 and missed none, as the members' records say. A doped cell is one arrangement in one shape of cell, either of which can decide the sign of a change."}], "members": [{"member": "n = 0", "note": "Its own record lists a doubt.", "r²SCAN+rVV10": 2.21, "PBEsol": 1.87, "LDA": 1.84, "HSE06": 3.4, "dielectric-dependent hybrid": 3.0, "G₀W₀": 3.56}, {"member": "n = 1 in 16 formula units, Ti₁₅BaO₃₀F₂", "note": "Its own record lists a doubt.", "r²SCAN+rVV10": 2.4, "PBEsol": 2.11, "LDA": 1.95, "HSE06": 3.59, "dielectric-dependent hybrid": 3.39}, {"member": "n = 1 in 8 formula units, Ti₇BaO₁₄F₂", "note": "Its own record lists a doubt.", "r²SCAN+rVV10": 2.88, "PBEsol": 2.49, "LDA": 2.49, "HSE06": 4.07, "dielectric-dependent hybrid": 4.19}], "agreement": {"margin": 0.02, "all methods": {"on_each_member's_sign": {"agree": 3, "disagree": 0}, "on_each_pair's_order": {"agree": 3, "disagree": 0}}, "PBEsol against r²SCAN+rVV10": {"on_each_member's_sign": {"agree": 3, "disagree": 0}, "on_each_pair's_order": {"agree": 3, "disagree": 0}, "mean_difference": -0.34, "mean_absolute_difference_as_percent_of_the_mean_size": 13.6, "mean_absolute_difference_in_changes_between_members_as_percent_of_their_mean_size": 14.9}, "LDA against r²SCAN+rVV10": {"on_each_member's_sign": {"agree": 3, "disagree": 0}, "on_each_pair's_order": {"agree": 3, "disagree": 0}, "mean_difference": -0.403, "mean_absolute_difference_as_percent_of_the_mean_size": 16.2, "mean_absolute_difference_in_changes_between_members_as_percent_of_their_mean_size": 11.9}, "HSE06 against r²SCAN+rVV10": {"on_each_member's_sign": {"agree": 3, "disagree": 0}, "on_each_pair's_order": {"agree": 3, "disagree": 0}, "mean_difference": 1.19, "mean_absolute_difference_as_percent_of_the_mean_size": 47.7, "mean_absolute_difference_in_changes_between_members_as_percent_of_their_mean_size": 0.0}, "dielectric-dependent hybrid against r²SCAN+rVV10": {"on_each_member's_sign": {"agree": 3, "disagree": 0}, "on_each_pair's_order": {"agree": 3, "disagree": 0}, "mean_difference": 1.03, "mean_absolute_difference_as_percent_of_the_mean_size": 41.3, "mean_absolute_difference_in_changes_between_members_as_percent_of_their_mean_size": 77.6}}}]}